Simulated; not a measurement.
{"formula": "Y6O5F8", "space_group": "P1", "property": "refractive index and optical absorption", "method": {"name": "r²SCAN by independent particles, moved to HSE06's gap, without excitons, local fields, phonons or spin–orbit coupling", "program": "dft", "known_error": "In our tests on 54 crystals with direct gaps over 1.2 eV, it missed the refractive index measured below the gap by 3% on average, while Abbe numbers were about a quarter too high, and absorption near the edge was often only half the measured."}, "notes": ["The onsets share the error of HSE06's gap. In our tests on 19 crystals other than halides to which it gave over 6 eV, HSE06 missed the measured gap, mostly an edge of absorption, by 0.65 eV on average, and was usually too narrow.", "The remaining notes are on the crystal's structure and ground state.", "The gap in r²SCAN is typically 20 to 30% too narrow, by our tests."], "caution": "The crystal's structure or ground state is in some doubt; see the notes after the results.", "structure": {"cell": {"a": 5.436, "b": 5.49, "c": 8.679, "alpha": 73.81, "beta": 88.69, "gamma": 89.22}, "sites": [["Y", "1a", 0, 0, 0], ["Y", "1a", -0.0002, 0.6811, 0.6643], ["Y", "1a", 0.0029, 0.3472, 0.3122], ["Y", "1a", 0.4057, 0.1777, 0.6523], ["Y", "1a", 0.4355, 0.8048, 0.3423], ["Y", "1a", 0.4458, 0.5433, 0.9667], ["O", "1a", 0.1891, 0.5083, 0.4943], ["O", "1a", 0.192, 0.0202, 0.4802], ["O", "1a", 0.2031, 0.3379, 0.8342], ["O", "1a", 0.2111, 0.6721, 0.1548], ["O", "1a", 0.2163, 0.8484, 0.8204], ["F", "1a", 0.2992, 0.172, 0.1549], ["F", "1a", 0.6437, 0.8746, 0.5583], ["F", "1a", 0.6667, 0.4234, 0.4431], ["F", "1a", 0.6872, 0.7074, 0.1407], ["F", "1a", 0.6803, 0.4104, 0.758], ["F", "1a", 0.7177, 0.8881, 0.839], ["F", "1a", 0.82, 0.3509, 0.0439], ["F", "1a", 0.8226, 0.9971, 0.2797]], "relaxed_in": "r²SCAN", "starting_structure": "a calculated one from the Alexandria database"}, "values": {"refractive_index_at_long_wavelengths": 1.73, "electronic_permittivity": 2.98, "refractive_index_at_589_nm": 1.74, "refractive_index_at_589_nm_by_polarisation": {"along a": 1.72, "at 7° from c": 1.75, "nearly perpendicular to the ac plane": 1.76}, "birefringence_at_long_wavelengths": 0.041, "birefringence_at_589_nm": 0.044, "abbe_number": 62, "onset_of_direct_absorption_at_1_per_μm_eV": 7.2, "onset_above_band_gap_eV": 0.65, "onset_of_direct_absorption_at_10_per_μm_eV": 7.53, "direct_absorption_at_589_nm_per_μm": 0, "efficiency_of_an_ideal_solar_cell_0.5_μm_thick_by_direct_absorption_percent": 0.0}, "ground_state": {"method": "r²SCAN", "program": "dft", "energy_above_hull_meV_per_atom": 52, "magnetic_order": "none"}, "notes_on_the_results": {"notes": ["Every transition is moved up by 1.11 eV, which makes the least direct gap 6.57 eV, as in HSE06. That is also its band gap, to within 0.02 eV.", "The transition across r²SCAN's least direct gap, at Γ, is weak: its Kane energy 2|p|²/m is 0.14 eV, as a mean over polarisations. The first transition at that point whose mean Kane energy is 1 eV or more lies 1.75 eV higher.", "Direct absorption that is under 1 per μm, but can still matter in a thick piece, begins at the least direct gap of 6.57 eV.", "Some polarisation reaches 1 per μm at 7.14 eV, and at 7.45 eV all of them do, a spread of 0.31 eV. The first polarisation lies at 44° from c and the last nearly perpendicular to the bc plane, 87° apart.", "Up to 14 eV, the mean ε₂, smoothed by 0.1 eV, has a peak of 5.3 at 11.8 eV.", "The remaining notes are on the crystal's structure and ground state.", "Another structure of this formula, one from the Materials Project in space group P2_1/c, lies 38 meV per atom below the crystal."]}, "run_times": {"this_property": ["HSE06 single point with band energies (19 atoms, 24 k-points, bands at 4 k-points): 46 s on 16 vCPUs (Intel Xeon).", "r²SCAN single point with independent-particle optics (19 atoms, 72 k-points, 36-point k-mesh for the optics, 161 bands, k·p interpolation between the k-points): 56 s on 16 vCPUs (Intel Xeon).", "r²SCAN single point with independent-particle optics (19 atoms, 72 k-points, 1 k-point for the optics, 66 empty bands): 28 s on 16 vCPUs (Intel Xeon).", "Together these used 35 vCPU-minutes."]}}